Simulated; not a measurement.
{"formula": "CdC2O4·3H2O", "space_group": "P-1", "property": "infrared spectrum", "method": {"name": "r²SCAN+rVV10, from the harmonic vibrations at Γ and the Born charges, with the response to a field in r²SCAN", "program": "dft", "known_error": "In our tests of r²SCAN on 200 measured infrared and Raman lines of 41 crystals, half of the frequencies were within 1.6% and nine in ten within 7%, soft ones worst, but no intensity was compared with a measurement."}, "notes": ["By symmetry, the optical modes are 48Ag, seen in Raman spectra alone; and 45Au, seen in infrared spectra alone.", "Only a few kinds of bond are examined in naming a mode's motion, so it may also stretch others.", "The lines are at their harmonic, transverse frequencies. Stability away from Γ wasn't calculated. Intensities are areas, averaged over directions and for a mole of the formula as it's written. A relative one has the largest as 100, and is null where symmetry forbids the line. Only the main shares of the kinetic energy are given.", "Harmonic stretches of bonds to H lie several per cent above the real ones.", "The remaining notes are on the crystal's structure and ground state.", "The gap in r²SCAN+rVV10 is typically 20 to 30% too narrow, by our tests."], "structure": {"cell": {"a": 5.98, "b": 6.501, "c": 8.352, "alpha": 74.53, "beta": 73.57, "gamma": 80.72}, "sites": [["Cd", "2i", 0.0497, 0.2978, 0.2049], ["H", "2i", 0.0379, 0.8887, 0.1445], ["H", "2i", 0.2405, 1.0093, 0.5678], ["H", "2i", 0.2815, 0.9023, 0.1683], ["H", "2i", 0.3969, 0.8386, 0.6808], ["H", "2i", 0.388, 0.7619, 0.4148], ["H", "2i", 0.3986, 0.3041, 0.722], ["C", "2i", 0.0592, 0.3961, 0.5486], ["C", "2i", 0.4325, 0.584, 0.9414], ["O", "2i", 0.0875, 0.3937, 0.6928], ["O", "2i", 0.1183, 0.2423, 0.4771], ["O", "2i", 0.1581, -0.0133, 0.1135], ["O", "2i", 0.2215, 0.5566, 0.9622], ["O", "2i", 0.2868, 0.8551, 0.6087], ["O", "2i", 0.4318, 0.7231, 0.3034], ["O", "2i", 0.459, 0.2673, 0.1641]], "relaxed_in": "r²SCAN+rVV10", "starting_structure": "a measured one from the Crystallography Open Database"}, "values": {"infrared_active_lines": 45, "strongest_line_cm-1": 3253, "its_intensity_km_per_mol": 3778, "total_intensity_km_per_mol": 13029, "highest_polar_longitudinal_frequency_cm-1": 3674, "lines": [{"frequency_cm-1": 74, "symmetry": "Ag", "relative_intensity": null, "raman_active": true, "kinetic_energy": "O 77%", "motion": "shifts H₂O groups"}, {"frequency_cm-1": 84, "symmetry": "Ag", "relative_intensity": null, "raman_active": true, "kinetic_energy": "O 52%, Cd 42%"}, {"frequency_cm-1": 86, "symmetry": "Au", "relative_intensity": 0, "raman_active": false, "kinetic_energy": "O 74%, Cd 16%", "motion": "shifts H₂O groups"}, {"frequency_cm-1": 91, "symmetry": "Au", "relative_intensity": 0, "raman_active": false, "kinetic_energy": "O 73%, Cd 19%", "motion": "shifts H₂O groups"}, {"frequency_cm-1": 100, "symmetry": "Ag", "relative_intensity": null, "raman_active": true, "kinetic_energy": "Cd 59%, O 37%"}, {"frequency_cm-1": 102, "symmetry": "Au", "relative_intensity": 0, "raman_active": false, "kinetic_energy": "O 74%, C 20%", "motion": "shifts C₂O₄ groups"}, {"frequency_cm-1": 106, "symmetry": "Ag", "relative_intensity": null, "raman_active": true, "kinetic_energy": "O 71%, Cd 22%", "motion": "shifts H₂O groups"}, {"frequency_cm-1": 110, "symmetry": "Ag", "relative_intensity": null, "raman_active": true, "kinetic_energy": "O 54%, Cd 41%"}, {"frequency_cm-1": 118, "symmetry": "Au", "relative_intensity": 0, "raman_active": false, "kinetic_energy": "O 67%, Cd 21%"}, {"frequency_cm-1": 123, "symmetry": "Ag", "relative_intensity": null, "raman_active": true, "kinetic_energy": "O 66%, Cd 26%"}, {"frequency_cm-1": 131, "symmetry": "Au", "relative_intensity": 0, "raman_active": false, "kinetic_energy": "O 78%", "motion": "shifts H₂O groups"}, {"frequency_cm-1": 131, "symmetry": "Ag", "relative_intensity": null, "raman_active": true, "kinetic_energy": "O 66%, Cd 29%", "motion": "turns C₂O₄ groups"}, {"frequency_cm-1": 140, "symmetry": "Au", "relative_intensity": 0, "raman_active": false, "kinetic_energy": "O 84%"}, {"frequency_cm-1": 141, "symmetry": "Ag", "relative_intensity": null, "raman_active": true, "kinetic_energy": "O 79%, Cd 15%"}, {"frequency_cm-1": 154, "symmetry": "Ag", "relative_intensity": null, "raman_active": true, "kinetic_energy": "O 88%", "motion": "turns C₂O₄ groups"}, {"frequency_cm-1": 154, "symmetry": "Au", "relative_intensity": 0, "raman_active": false, "kinetic_energy": "O 59%, Cd 24%"}, {"frequency_cm-1": 163, "symmetry": "Ag", "relative_intensity": null, "raman_active": true, "kinetic_energy": "O 81%", "motion": "shifts H₂O groups"}, {"frequency_cm-1": 168, "symmetry": "Au", "relative_intensity": 0, "raman_active": false, "kinetic_energy": "O 80%"}, {"frequency_cm-1": 180, "symmetry": "Au", "relative_intensity": 1, "raman_active": false, "kinetic_energy": "O 69%, C 16%"}, {"frequency_cm-1": 191, "symmetry": "Au", "relative_intensity": 0, "raman_active": false, "kinetic_energy": "O 93%", "motion": "bends C₂O₄ groups"}, {"frequency_cm-1": 197, "symmetry": "Au", "relative_intensity": 0, "raman_active": false, "kinetic_energy": "O 73%, C 18%", "motion": "shifts C₂O₄ groups"}, {"frequency_cm-1": 212, "symmetry": "Ag", "relative_intensity": null, "raman_active": true, "kinetic_energy": "O 95%", "motion": "turns C₂O₄ groups"}, {"frequency_cm-1": 225, "symmetry": "Ag", "relative_intensity": null, "raman_active": true, "kinetic_energy": "O 88%", "motion": "turns C₂O₄ groups"}, {"frequency_cm-1": 236, "symmetry": "Ag", "relative_intensity": null, "raman_active": true, "kinetic_energy": "O 87%", "motion": "shifts H₂O groups"}, {"frequency_cm-1": 237, "symmetry": "Au", "relative_intensity": 2, "raman_active": false, "kinetic_energy": "O 76%"}, {"frequency_cm-1": 243, "symmetry": "Au", "relative_intensity": 2, "raman_active": false, "kinetic_energy": "O 73%"}, {"frequency_cm-1": 255, "symmetry": "Ag", "relative_intensity": null, "raman_active": true, "kinetic_energy": "O 84%", "motion": "turns C₂O₄ groups"}, {"frequency_cm-1": 261, "symmetry": "Ag", "relative_intensity": null, "raman_active": true, "kinetic_energy": "O 87%", "motion": "shifts H₂O groups"}, {"frequency_cm-1": 265, "symmetry": "Au", "relative_intensity": 2, "raman_active": false, "kinetic_energy": "O 83%", "motion": "shifts H₂O groups"}, {"frequency_cm-1": 288, "symmetry": "Au", "relative_intensity": 0, "raman_active": false, "kinetic_energy": "O 80%", "motion": "shifts H₂O groups"}, {"frequency_cm-1": 290, "symmetry": "Ag", "relative_intensity": null, "raman_active": true, "kinetic_energy": "O 90%", "motion": "shifts H₂O groups"}, {"frequency_cm-1": 301, "symmetry": "Au", "relative_intensity": 3, "raman_active": false, "kinetic_energy": "O 80%", "motion": "shifts H₂O groups"}, {"frequency_cm-1": 308, "symmetry": "Ag", "relative_intensity": null, "raman_active": true, "kinetic_energy": "O 85%", "motion": "shifts H₂O groups"}, {"frequency_cm-1": 330, "symmetry": "Au", "relative_intensity": 2, "raman_active": false, "kinetic_energy": "O 74%, H 22%", "motion": "shifts H₂O groups"}, {"frequency_cm-1": 350, "symmetry": "Ag", "relative_intensity": null, "raman_active": true, "kinetic_energy": "O 83%", "motion": "shifts H₂O groups"}, {"frequency_cm-1": 394, "symmetry": "Au", "relative_intensity": 2, "raman_active": false, "kinetic_energy": "H 69%, O 26%", "motion": "turns H₂O groups"}, {"frequency_cm-1": 422, "symmetry": "Au", "relative_intensity": 1, "raman_active": false, "kinetic_energy": "O 86%", "motion": "bends C₂O₄ groups"}, {"frequency_cm-1": 446, "symmetry": "Au", "relative_intensity": 0, "raman_active": false, "kinetic_energy": "O 96%", "motion": "bends C₂O₄ groups"}, {"frequency_cm-1": 485, "symmetry": "Au", "relative_intensity": 2, "raman_active": false, "kinetic_energy": "C 62%, O 28%", "motion": "bends C₂O₄ groups"}, {"frequency_cm-1": 499, "symmetry": "Au", "relative_intensity": 2, "raman_active": false, "kinetic_energy": "C 63%, O 27%", "motion": "bends C₂O₄ groups"}, {"frequency_cm-1": 504, "symmetry": "Ag", "relative_intensity": null, "raman_active": true, "kinetic_energy": "H 96%", "motion": "turns H₂O groups"}, {"frequency_cm-1": 513, "symmetry": "Ag", "relative_intensity": null, "raman_active": true, "kinetic_energy": "O 87%", "motion": "bends C₂O₄ groups"}, {"frequency_cm-1": 535, "symmetry": "Ag", "relative_intensity": null, "raman_active": true, "kinetic_energy": "O 89%", "motion": "bends C₂O₄ groups"}, {"frequency_cm-1": 554, "symmetry": "Ag", "relative_intensity": null, "raman_active": true, "kinetic_energy": "H 96%", "motion": "turns H₂O groups"}, {"frequency_cm-1": 562, "symmetry": "Au", "relative_intensity": 0, "raman_active": false, "kinetic_energy": "H 88%", "motion": "turns H₂O groups"}, {"frequency_cm-1": 571, "symmetry": "Au", "relative_intensity": 3, "raman_active": false, "kinetic_energy": "H 88%", "motion": "turns H₂O groups"}, {"frequency_cm-1": 590, "symmetry": "Ag", "relative_intensity": null, "raman_active": true, "kinetic_energy": "H 86%", "motion": "turns H₂O groups"}, {"frequency_cm-1": 599, "symmetry": "Ag", "relative_intensity": null, "raman_active": true, "kinetic_energy": "O 77%", "motion": "bends C₂O₄ groups"}, {"frequency_cm-1": 619, "symmetry": "Ag", "relative_intensity": null, "raman_active": true, "kinetic_energy": "O 82%, C 17%", "motion": "bends C₂O₄ groups"}, {"frequency_cm-1": 664, "symmetry": "Au", "relative_intensity": 1, "raman_active": false, "kinetic_energy": "H 94%", "motion": "turns H₂O groups"}, {"frequency_cm-1": 672, "symmetry": "Ag", "relative_intensity": null, "raman_active": true, "kinetic_energy": "H 93%", "motion": "turns H₂O groups"}, {"frequency_cm-1": 686, "symmetry": "Au", "relative_intensity": 9, "raman_active": false, "kinetic_energy": "H 91%", "motion": "turns H₂O groups"}, {"frequency_cm-1": 690, "symmetry": "Ag", "relative_intensity": null, "raman_active": true, "kinetic_energy": "H 94%", "motion": "turns H₂O groups"}, {"frequency_cm-1": 737, "symmetry": "Au", "relative_intensity": 9, "raman_active": false, "kinetic_energy": "H 84%", "motion": "turns H₂O groups"}, {"frequency_cm-1": 758, "symmetry": "Au", "relative_intensity": 4, "raman_active": false, "kinetic_energy": "O 44%, H 40%, C 16%", "motion": "bends C₂O₄ groups"}, {"frequency_cm-1": 777, "symmetry": "Ag", "relative_intensity": null, "raman_active": true, "kinetic_energy": "H 90%", "motion": "turns H₂O groups"}, {"frequency_cm-1": 793, "symmetry": "Au", "relative_intensity": 4, "raman_active": false, "kinetic_energy": "O 69%, C 24%", "motion": "bends C₂O₄ groups"}, {"frequency_cm-1": 849, "symmetry": "Ag", "relative_intensity": null, "raman_active": true, "kinetic_energy": "C 87%", "motion": "bends C₂O₄ groups"}, {"frequency_cm-1": 852, "symmetry": "Ag", "relative_intensity": null, "raman_active": true, "kinetic_energy": "C 84%", "motion": "bends C₂O₄ groups"}, {"frequency_cm-1": 870, "symmetry": "Ag", "relative_intensity": null, "raman_active": true, "kinetic_energy": "H 62%, O 26%", "motion": "turns H₂O groups"}, {"frequency_cm-1": 879, "symmetry": "Au", "relative_intensity": 6, "raman_active": false, "kinetic_energy": "H 69%, O 26%", "motion": "turns H₂O groups"}, {"frequency_cm-1": 899, "symmetry": "Ag", "relative_intensity": null, "raman_active": true, "kinetic_energy": "O 56%, H 24%, C 20%", "motion": "stretches C–C"}, {"frequency_cm-1": 931, "symmetry": "Au", "relative_intensity": 2, "raman_active": false, "kinetic_energy": "H 91%", "motion": "turns H₂O groups"}, {"frequency_cm-1": 944, "symmetry": "Ag", "relative_intensity": null, "raman_active": true, "kinetic_energy": "H 53%, O 36%"}, {"frequency_cm-1": 952, "symmetry": "Ag", "relative_intensity": null, "raman_active": true, "kinetic_energy": "H 59%, O 31%", "motion": "turns H₂O groups"}, {"frequency_cm-1": 985, "symmetry": "Ag", "relative_intensity": null, "raman_active": true, "kinetic_energy": "H 90%", "motion": "turns H₂O groups"}, {"frequency_cm-1": 996, "symmetry": "Au", "relative_intensity": 3, "raman_active": false, "kinetic_energy": "H 96%", "motion": "turns H₂O groups"}, {"frequency_cm-1": 1348, "symmetry": "Au", "relative_intensity": 8, "raman_active": false, "kinetic_energy": "O 54%, C 45%", "motion": "stretches C–O symmetrically"}, {"frequency_cm-1": 1350, "symmetry": "Au", "relative_intensity": 5, "raman_active": false, "kinetic_energy": "O 55%, C 45%", "motion": "stretches C–O symmetrically"}, {"frequency_cm-1": 1469, "symmetry": "Ag", "relative_intensity": null, "raman_active": true, "kinetic_energy": "C 64%, O 36%", "motion": "stretches C–O symmetrically"}, {"frequency_cm-1": 1474, "symmetry": "Ag", "relative_intensity": null, "raman_active": true, "kinetic_energy": "C 64%, O 36%", "motion": "stretches C–O symmetrically"}, {"frequency_cm-1": 1575, "symmetry": "Au", "relative_intensity": 18, "raman_active": false, "kinetic_energy": "H 53%, C 31%, O 16%", "motion": "bends H₂O groups"}, {"frequency_cm-1": 1598, "symmetry": "Ag", "relative_intensity": null, "raman_active": true, "kinetic_energy": "H 69%, C 20%", "motion": "bends H₂O groups"}, {"frequency_cm-1": 1619, "symmetry": "Ag", "relative_intensity": null, "raman_active": true, "kinetic_energy": "C 63%, O 21%, H 16%", "motion": "stretches C–O antisymmetrically"}, {"frequency_cm-1": 1625, "symmetry": "Au", "relative_intensity": 19, "raman_active": false, "kinetic_energy": "H 48%, C 34%, O 18%"}, {"frequency_cm-1": 1641, "symmetry": "Au", "relative_intensity": 24, "raman_active": false, "kinetic_energy": "C 60%, O 27%", "motion": "stretches C–O antisymmetrically"}, {"frequency_cm-1": 1643, "symmetry": "Au", "relative_intensity": 5, "raman_active": false, "kinetic_energy": "H 89%", "motion": "bends H₂O groups"}, {"frequency_cm-1": 1653, "symmetry": "Ag", "relative_intensity": null, "raman_active": true, "kinetic_energy": "H 79%", "motion": "bends H₂O groups"}, {"frequency_cm-1": 1671, "symmetry": "Ag", "relative_intensity": null, "raman_active": true, "kinetic_energy": "H 44%, C 39%, O 17%"}, {"frequency_cm-1": 1699, "symmetry": "Au", "relative_intensity": 5, "raman_active": false, "kinetic_energy": "H 79%", "motion": "bends H₂O groups"}, {"frequency_cm-1": 1703, "symmetry": "Ag", "relative_intensity": null, "raman_active": true, "kinetic_energy": "H 73%, C 17%", "motion": "bends H₂O groups"}, {"frequency_cm-1": 3214, "symmetry": "Au", "relative_intensity": 25, "raman_active": false, "kinetic_energy": "H 95%", "motion": "stretches O–H"}, {"frequency_cm-1": 3220, "symmetry": "Ag", "relative_intensity": null, "raman_active": true, "kinetic_energy": "H 95%", "motion": "stretches O–H"}, {"frequency_cm-1": 3249, "symmetry": "Ag", "relative_intensity": null, "raman_active": true, "kinetic_energy": "H 94%", "motion": "stretches O–H"}, {"frequency_cm-1": 3253, "symmetry": "Au", "relative_intensity": 100, "raman_active": false, "kinetic_energy": "H 94%", "motion": "stretches O–H"}, {"frequency_cm-1": 3284, "symmetry": "Au", "relative_intensity": 26, "raman_active": false, "kinetic_energy": "H 93%", "motion": "stretches O–H"}, {"frequency_cm-1": 3294, "symmetry": "Ag", "relative_intensity": null, "raman_active": true, "kinetic_energy": "H 93%", "motion": "stretches O–H"}, {"frequency_cm-1": 3449, "symmetry": "Ag", "relative_intensity": null, "raman_active": true, "kinetic_energy": "H 95%", "motion": "stretches O–H"}, {"frequency_cm-1": 3451, "symmetry": "Au", "relative_intensity": 17, "raman_active": false, "kinetic_energy": "H 95%", "motion": "stretches O–H"}, {"frequency_cm-1": 3622, "symmetry": "Au", "relative_intensity": 18, "raman_active": false, "kinetic_energy": "H 94%", "motion": "stretches O–H"}, {"frequency_cm-1": 3623, "symmetry": "Ag", "relative_intensity": null, "raman_active": true, "kinetic_energy": "H 94%", "motion": "stretches O–H"}, {"frequency_cm-1": 3666, "symmetry": "Ag", "relative_intensity": null, "raman_active": true, "kinetic_energy": "H 94%", "motion": "stretches O–H"}, {"frequency_cm-1": 3668, "symmetry": "Au", "relative_intensity": 8, "raman_active": false, "kinetic_energy": "H 94%", "motion": "stretches O–H"}]}, "ground_state": {"method": "r²SCAN+rVV10", "program": "dft", "energy_above_hull_meV_per_atom": 37, "magnetic_order": "none"}, "notes_on_the_results": {"notes": ["The Born charges, as means over directions and each element's atoms, are 2.47 for Cd, 0.58 for H, 1.48 for C and −1.28 for O. A line's dipole needn't follow from the mean Born charges, since their principal values run from 0.22 to 1.55 for H, from 0.47 to 2.84 for C and from −2.54 to −0.57 for O."]}, "run_times": {"this_property": ["r²SCAN+rVV10 finite-difference Γ-point phonons with their ground state (32 atoms, 40 k-points): 12 min on 16 vCPUs (Intel Xeon).", "r²SCAN DFPT permittivity and Born charges with their ground state (32 atoms, 40 k-points, further k-points of its own for the field's response): 51 s on 16 vCPUs (Intel Xeon).", "Together these used 3.5 vCPU-hours."]}}